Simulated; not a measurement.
{"material": "amorphous Ge₁₉Te₈₁", "nominal_atomic_percent": {"Ge": 19.0, "Te": 81.0}, "how_its_cells_were_made": "A learned potential (a NEP) cooled 6 melts of about 100 atoms (starting temperature 1200 K) at 0.7 K/ps, under 0.3 GPa, and another, PET-MAD, annealed them. VASP, in r²SCAN+rVV10 without spin, then relaxed each glass's atoms and volume at 0 K. The melts were cooled under a load, which was chosen to bring six trial glasses near their measured densities. So fast a quench leaves more disorder than a real glass has, and the composition may really crystallise or unmix.", "cell": "Number 5 of 6. One cell's values scatter about the glass's.", "atoms_in_the_cell": {"Ge": 19, "Te": 81}, "structure": {"method": "A learned potential's quench, last relaxed in r²SCAN+rVV10 by our DFT code.", "cubic_cell_side_angstrom": 15.24, "positions_angstrom": {"Ge": [[13.08, 1.15, 5.01], [2.42, 10.85, 3.0], [3.52, 9.54, 9.31], [14.52, 11.31, 4.85], [0.06, 14.62, 7.53], [14.73, 2.1, 10.35], [14.83, 4.5, 6.66], [7.94, 14.84, 6.04], [12.98, 8.61, 11.13], [4.04, 3.14, 13.85], [2.66, 12.45, 14.8], [14.5, 11.99, 1.28], [14.73, 2.33, 1.08], [7.85, 7.02, 8.63], [1.76, 5.83, 9.7], [5.96, 12.74, 12.84], [11.04, 1.73, 11.71], [12.91, 4.41, 3.52], [5.44, 10.47, 4.8]], "Te": [[1.51, 6.19, 12.47], [10.57, 13.05, 0.65], [15.05, 8.41, 9.48], [3.43, 12.26, 12.29], [4.34, 8.0, 14.46], [11.66, 6.43, 0.8], [4.64, 4.12, 0.98], [5.71, 3.58, 5.78], [7.45, 0.63, 1.91], [13.67, 7.04, 6.46], [6.76, 12.15, 15.23], [0.43, 1.11, 5.57], [3.42, 11.81, 5.9], [2.98, 6.3, 0.87], [10.79, 2.93, 9.45], [13.63, 13.78, 14.82], [9.11, 5.76, 10.74], [0.2, 13.25, 3.34], [2.59, 9.26, 6.82], [3.28, 4.34, 4.62], [7.08, 11.22, 11.06], [0.21, 3.8, 3.23], [12.33, 6.37, 12.32], [1.17, 10.4, 0.33], [6.67, 9.34, 6.84], [5.41, 0.31, 9.46], [14.1, 6.59, 14.41], [13.49, 2.04, 12.66], [13.38, 10.4, 12.97], [8.73, 9.65, 3.01], [9.3, 6.15, 6.51], [11.17, 12.74, 10.11], [7.52, 3.77, 14.36], [3.55, 3.65, 9.47], [11.12, 9.24, 9.38], [11.85, 3.37, 5.67], [12.78, 0.79, 2.44], [11.67, 6.64, 8.47], [4.36, 1.11, 6.84], [7.95, 1.83, 9.54], [11.96, 10.98, 4.31], [1.07, 14.64, 14.37], [12.44, 6.94, 3.59], [13.71, 12.33, 11.03], [5.37, 5.84, 8.22], [10.03, 14.49, 12.0], [8.13, 13.28, 8.15], [0.55, 9.15, 4.18], [8.9, 10.94, 6.89], [5.55, 14.76, 4.89], [9.81, 14.22, 4.29], [13.36, 0.4, 8.95], [5.76, 3.9, 12.04], [6.49, 8.57, 1.16], [1.6, 9.8, 11.15], [7.54, 7.46, 12.39], [8.4, 2.08, 6.81], [1.81, 0.81, 1.39], [11.77, 3.56, 1.35], [8.99, 2.27, 3.53], [2.08, 14.31, 9.14], [6.4, 0.1, 12.4], [8.86, 8.33, 14.6], [12.54, 10.29, 1.72], [10.08, 3.59, 13.4], [4.3, 8.68, 3.27], [14.52, 4.56, 9.47], [4.97, 11.75, 9.35], [4.27, 12.94, 1.46], [7.05, 6.06, 4.7], [11.73, 14.52, 6.25], [4.39, 0.58, 14.35], [7.18, 11.87, 3.44], [1.94, 5.93, 6.45], [2.01, 1.37, 10.81], [4.61, 7.44, 10.39], [9.35, 11.43, 13.96], [14.96, 12.01, 7.33], [1.48, 3.59, 13.39], [9.44, 0.27, 15.22], [8.46, 4.87, 2.63]]}}, "density": {"method": "The volume that VASP's r²SCAN+rVV10 gave after the learned potential's quench.", "known_error": "It was about 4% under the measured density in 32 chalcogenide glasses and films.", "g_per_cm3": 5.5}, "thermal_conductivity": {"method": "Calculated by the harmonic theory of Allen and Feldman, in r²SCAN+rVV10 without spin, by our plane-wave PAW DFT code. That relaxed the cell's atoms again at its volume, to 0.003 eV/Å, and found its force constants by perturbation theory, at 300 eV and Γ. They were interpolated to 4×4×4 wavevectors. The long-ranged forces of the Born charges are left out in this cell, where the filled and empty levels at that k-point, which may be a defect's, lie within 0.5 eV, and the levels there are smeared by 0.05 eV. A mode's diffusivity sums its couplings to the others by the heat flux, and we gave that sum's delta function a Gaussian's standard deviation of 0.26 meV, which is four spacings of the lower half of the modes. The modes have Bose–Einstein statistics, and the structure is frozen at every temperature. Anharmonicity, the long free paths of sound waves, any electrons' heat and a film's interfaces are left out.", "known_error": "It usually reads low, and it failed its check on changes. For about 35 chalcogenide glasses and films at room temperature, it gave a median of about 0.75 of the measured value, and 0.6 to 1.15 for eight in ten. Most bulk selenides read about 0.7, as did Ge₂Sb₂Te₅, the best-measured film, while one laboratory's films and two Te-rich glasses mostly read high. It followed the changes among bulk Ge–Ga–Se glasses, but among like tellurides it did worse than assuming none. Other temperatures are unchecked, and many such glasses soften or crystallise below 600 K.", "at_300_k_w_per_m_k": 0.118, "along_x_y_and_z_at_300_k_w_per_m_k": [0.128, 0.104, 0.122], "by_temperature_w_per_m_k": {"100 K": 0.112, "150 K": 0.116, "200 K": 0.117, "250 K": 0.117, "300 K": 0.118, "400 K": 0.118, "500 K": 0.118, "600 K": 0.118}}, "run_times": ["r²SCAN+rVV10 relaxation, perturbation theory and Allen–Feldman sums in our DFT code (100 atoms): 3,135 s on 16 vCPUs (AMD EPYC)."]}